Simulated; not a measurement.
{"series": "Ions by the loss of Cl from GeCl₃₋ₙ(OH)ₙ, in the gas", "what_changes": "the number of Cl ligands that OH replaces, n", "about": "These values are gathered from the members' own records, and the series may have further members that aren't given here. A pair of members is compared in the methods that have both. The methods disagree on it if two put it in opposite orders, each by more than any stated margin, and it's otherwise too close to tell if one is within that margin. Signs are counted likewise. A percentage is null where the mean size is within the margin. Agreement between methods doesn't show that they're right.", "quantities": [{"quantity": "the threshold at 0 K of dissociative attachment, with the electron on what is lost, in eV", "methods_and_checks": ["A threshold is the least energy that an electron has to bring for the parts at rest, with no barrier or resonance calculated, and a negative one means that the step gives out energy. Single points in PySCF, in a triple-zeta basis with diffuse functions (quadruple zeta for CCSD(T)), on ωB97X-D3(BJ) structures, with a shared spin–orbit shift and, unless the value is vertical, zero-point energy. A member may never have been made. Each ion has the lowest form that any start reached. Other isomers weren't searched for, and may lie lower. Thresholds of attachment aren't checked against measurements."], "members": [{"member": "e⁻ + GeCl3 → GeCl2 + Cl⁻", "ωB97M-V": -1.7, "PBE0-D3(BJ)": -1.49, "r²SCAN-D4": -1.45, "B2GP-PLYP-D3(BJ)": -1.6, "CCSD(T)": -1.64}, {"member": "e⁻ + GeCl2(OH) → GeCl(OH) + Cl⁻", "ωB97M-V": -1.82, "PBE0-D3(BJ)": -1.59, "r²SCAN-D4": -1.54, "B2GP-PLYP-D3(BJ)": -1.72, "CCSD(T)": -1.76}, {"member": "e⁻ + GeCl(OH)2 → Ge(OH)2 + Cl⁻", "ωB97M-V": -1.8, "PBE0-D3(BJ)": -1.55, "r²SCAN-D4": -1.5, "B2GP-PLYP-D3(BJ)": -1.7, "CCSD(T)": -1.74}], "agreement": {"margin": 0.05, "all methods": {"on_each_member's_sign": {"agree": 3, "disagree": 0}, "on_each_pair's_order": {"agree": 1, "disagree": 0, "too_close_to_tell": 2}}, "PBE0-D3(BJ) against ωB97M-V": {"on_each_member's_sign": {"agree": 3, "disagree": 0}, "on_each_pair's_order": {"agree": 2, "disagree": 0, "too_close_to_tell": 1}, "mean_difference": 0.23, "mean_absolute_difference_as_percent_of_the_mean_size": 13.0, "mean_absolute_difference_in_changes_between_members_as_percent_of_their_mean_size": 33.3}, "r²SCAN-D4 against ωB97M-V": {"on_each_member's_sign": {"agree": 3, "disagree": 0}, "on_each_pair's_order": {"agree": 1, "disagree": 0, "too_close_to_tell": 2}, "mean_difference": 0.277, "mean_absolute_difference_as_percent_of_the_mean_size": 15.6, "mean_absolute_difference_in_changes_between_members_as_percent_of_their_mean_size": 41.7}, "B2GP-PLYP-D3(BJ) against ωB97M-V": {"on_each_member's_sign": {"agree": 3, "disagree": 0}, "on_each_pair's_order": {"agree": 2, "disagree": 0, "too_close_to_tell": 1}, "mean_difference": 0.1, "mean_absolute_difference_as_percent_of_the_mean_size": 5.6, "mean_absolute_difference_in_changes_between_members_as_percent_of_their_mean_size": 0.0}, "CCSD(T) against ωB97M-V": {"on_each_member's_sign": {"agree": 3, "disagree": 0}, "on_each_pair's_order": {"agree": 2, "disagree": 0, "too_close_to_tell": 1}, "mean_difference": 0.06, "mean_absolute_difference_as_percent_of_the_mean_size": 3.4, "mean_absolute_difference_in_changes_between_members_as_percent_of_their_mean_size": 0.0}}}, {"quantity": "the threshold at 0 K of dissociative ionisation, in eV", "methods_and_checks": ["A threshold is the least energy that an electron has to bring for the parts at rest, with no barrier or resonance calculated, and a negative one means that the step gives out energy. Single points in PySCF, in a triple-zeta basis with diffuse functions (quadruple zeta for CCSD(T)), on ωB97X-D3(BJ) structures, with a shared spin–orbit shift and, unless the value is vertical, zero-point energy. A member may never have been made. Each ion has the lowest form that any start reached. Other isomers weren't searched for, and may lie lower. The check that follows covers only the members that are marked as within it. On 16 measured thresholds of dissociative ionisation (of halomethanes, three hydrides and three carbonyls), ωB97M-V is off by a mean of 0.25 eV (2.1%), which passes the limit of 3% that was set beforehand, as do its trends."], "members": [{"member": "e⁻ + GeCl3 → GeCl2⁺ + Cl + 2 e⁻", "ωB97M-V": 12.02, "PBE0-D3(BJ)": 12.06, "r²SCAN-D4": 12.12, "B2GP-PLYP-D3(BJ)": 11.99, "CCSD(T)": 12.04}, {"member": "e⁻ + GeCl2(OH) → GeCl(OH)⁺ + Cl + 2 e⁻", "ωB97M-V": 11.77, "PBE0-D3(BJ)": 11.81, "r²SCAN-D4": 11.86, "B2GP-PLYP-D3(BJ)": 11.75, "CCSD(T)": 11.81}, {"member": "e⁻ + GeCl(OH)2 → Ge(OH)2⁺ + Cl + 2 e⁻", "ωB97M-V": 11.51, "PBE0-D3(BJ)": 11.55, "r²SCAN-D4": 11.59, "B2GP-PLYP-D3(BJ)": 11.49, "CCSD(T)": 11.56}], "agreement": {"margin": 0.05, "all methods": {"on_each_member's_sign": {"agree": 3, "disagree": 0}, "on_each_pair's_order": {"agree": 3, "disagree": 0}}, "PBE0-D3(BJ) against ωB97M-V": {"on_each_member's_sign": {"agree": 3, "disagree": 0}, "on_each_pair's_order": {"agree": 3, "disagree": 0}, "mean_difference": 0.04, "mean_absolute_difference_as_percent_of_the_mean_size": 0.3, "mean_absolute_difference_in_changes_between_members_as_percent_of_their_mean_size": 0.0}, "r²SCAN-D4 against ωB97M-V": {"on_each_member's_sign": {"agree": 3, "disagree": 0}, "on_each_pair's_order": {"agree": 3, "disagree": 0}, "mean_difference": 0.09, "mean_absolute_difference_as_percent_of_the_mean_size": 0.8, "mean_absolute_difference_in_changes_between_members_as_percent_of_their_mean_size": 3.9}, "B2GP-PLYP-D3(BJ) against ωB97M-V": {"on_each_member's_sign": {"agree": 3, "disagree": 0}, "on_each_pair's_order": {"agree": 3, "disagree": 0}, "mean_difference": -0.0233, "mean_absolute_difference_as_percent_of_the_mean_size": 0.2, "mean_absolute_difference_in_changes_between_members_as_percent_of_their_mean_size": 2.0}, "CCSD(T) against ωB97M-V": {"on_each_member's_sign": {"agree": 3, "disagree": 0}, "on_each_pair's_order": {"agree": 3, "disagree": 0}, "mean_difference": 0.0367, "mean_absolute_difference_as_percent_of_the_mean_size": 0.3, "mean_absolute_difference_in_changes_between_members_as_percent_of_their_mean_size": 5.9}}}, {"quantity": "the threshold at 0 K of dissociative attachment, with the electron on what remains, in eV", "methods_and_checks": ["A threshold is the least energy that an electron has to bring for the parts at rest, with no barrier or resonance calculated, and a negative one means that the step gives out energy. Single points in PySCF, in a triple-zeta basis with diffuse functions (quadruple zeta for CCSD(T)), on ωB97X-D3(BJ) structures, with a shared spin–orbit shift and, unless the value is vertical, zero-point energy. A member may never have been made. Each ion has the lowest form that any start reached. Other isomers weren't searched for, and may lie lower. Thresholds of attachment aren't checked against measurements."], "members": [{"member": "e⁻ + GeCl3 → GeCl2⁻ + Cl", "ωB97M-V": 0.47, "PBE0-D3(BJ)": 0.55, "r²SCAN-D4": 0.6, "B2GP-PLYP-D3(BJ)": 0.49, "CCSD(T)": 0.45}, {"member": "e⁻ + GeCl2(OH) → GeCl(OH)⁻ + Cl", "ωB97M-V": 1.02, "PBE0-D3(BJ)": 1.1, "r²SCAN-D4": 1.17, "B2GP-PLYP-D3(BJ)": 1.05, "CCSD(T)": 1.0}, {"member": "e⁻ + GeCl(OH)2 → Ge(OH)2⁻ + Cl", "ωB97M-V": 1.75, "PBE0-D3(BJ)": 1.83, "r²SCAN-D4": 1.89, "B2GP-PLYP-D3(BJ)": 1.77, "CCSD(T)": 1.73}], "agreement": {"margin": 0.05, "all methods": {"on_each_member's_sign": {"agree": 3, "disagree": 0}, "on_each_pair's_order": {"agree": 3, "disagree": 0}}, "PBE0-D3(BJ) against ωB97M-V": {"on_each_member's_sign": {"agree": 3, "disagree": 0}, "on_each_pair's_order": {"agree": 3, "disagree": 0}, "mean_difference": 0.08, "mean_absolute_difference_as_percent_of_the_mean_size": 7.4, "mean_absolute_difference_in_changes_between_members_as_percent_of_their_mean_size": 0.0}, "r²SCAN-D4 against ωB97M-V": {"on_each_member's_sign": {"agree": 3, "disagree": 0}, "on_each_pair's_order": {"agree": 3, "disagree": 0}, "mean_difference": 0.14, "mean_absolute_difference_as_percent_of_the_mean_size": 13.0, "mean_absolute_difference_in_changes_between_members_as_percent_of_their_mean_size": 1.6}, "B2GP-PLYP-D3(BJ) against ωB97M-V": {"on_each_member's_sign": {"agree": 3, "disagree": 0}, "on_each_pair's_order": {"agree": 3, "disagree": 0}, "mean_difference": 0.0233, "mean_absolute_difference_as_percent_of_the_mean_size": 2.2, "mean_absolute_difference_in_changes_between_members_as_percent_of_their_mean_size": 0.8}, "CCSD(T) against ωB97M-V": {"on_each_member's_sign": {"agree": 3, "disagree": 0}, "on_each_pair's_order": {"agree": 3, "disagree": 0}, "mean_difference": -0.02, "mean_absolute_difference_as_percent_of_the_mean_size": 1.9, "mean_absolute_difference_in_changes_between_members_as_percent_of_their_mean_size": 0.0}}}]}